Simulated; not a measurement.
{"material": "GaN with B on 16.7% of the cation sites, as a (0001) film at -1% biaxial strain", "series": ["GaN with 8 X on cation sites, in a cell of 48 formula units, as a film at -1% strain: the element X changes", "Wurtzites with 8 B on cation sites, in a cell of 48 formula units, as a film at -1% strain: the host changes", "GaN with n B on cation sites, in a cell of 48 formula units, as a film at -1% strain: the number n changes", "GaN with 8 B on cation sites, in a cell of 48 formula units, as a film: the strain changes"], "method": "Plane-wave PAW DFT in our DFT code, with static nuclei, in a neutral periodic cell of 48 formula units, Ga40B8N48. Structures were searched with the learned potential PET-MAD, which also proposed the steps, and relaxed on r²SCAN+rVV10's forces at the k-point (¼, ¼, ¼). Values in r²SCAN, PBEsol and LDA are each relaxed again in that functional, on its own lattice, and HSE06's are single points on the r²SCAN+rVV10 structures. Energies, gaps and charges are taken on four k-points that include Γ, after a search for lower electronic states, which also tries spin in the main method, and in the others if the gap is narrow. A gap is between the last filled and the first empty level there, a defect's included. The smooth cutoff is centred at 570 eV, or 510 eV in HSE06. The film is a bulk cell with no surfaces, whose plane is held at this strain from the same composition's stress-free wurtzite phase (positive is tensile). Its height is free. The cations are in one fixed quasi-random arrangement. Coordinations are Hoppe's effective ones, with their weighted bond lengths. The layered structure is the wurtzite's own cell, relaxed with each column's mean buckling held at zero, so it needn't be a minimum. Two cells' levels are lined up by the mean electrostatic potential at their N atoms. There is no vibrational, surface or interface energy.", "known_errors": ["The checks against measurements give mean differences, for r²SCAN+rVV10 unless another method is named. Our marks were set beforehand. A value's is in brackets, and changes between compositions or stresses have to be within 50% of their size, with 80% going the right way.", "The lattice constant a, against AlScN and GaScN films: 0.8% off on 13 values (mark 1%); the changes are 31% off; 9 of 9 go the right way. This met our marks.", "The ratio c/a, against AlScN, AlBN, GaScN and ZnMgO films: 0.9% off on 20 values (mark 1.5%); the changes are 33% off; 12 of 12 go the right way. This met our marks.", "The HSE06 gap, against AlScN, AlBN, AlYN and ZnMgO films: 12% off on 13 values (mark 10%); the changes are 39% off; 7 of 8 go the right way. This missed our marks.", "The dopant's share past which rock salt is lower than wurtzite, against where it first appears in films: 33% off on 4 values (mark 25%). This missed our marks. It's 49% against 35 to 40% in AlScN, 37% against 58% in ZnMgO, and 19% against 30% in AlCrN.", "Other dopants weren't checked, nor the effects of vacancies or strain.", "VASP's r²SCAN+rVV10 differs by 1% on 7 energies (of 339 meV per formula unit on average).", "In undoped crystals, on 33 energies (of 350 meV per formula unit on average), the differences from the RPA are 3% for r²SCAN+rVV10, 5% for r²SCAN, 9% for PBEsol, 6% for LDA and 4% for HSE06.", "A doped cell's stress-free phases are searched twice, the second time harder. So a lower form may remain.", "Another quasi-random arrangement of the dopants changed 36 energies between phases by 5% on average, and 27 meV per formula unit at most."], "energy_over_the_wurtzite_phase_meV_per_formula_unit": {"layered hexagonal (held flat)": {"r²SCAN+rVV10": 438.2, "r²SCAN": 413.4, "PBEsol": 430.7, "LDA": 461.4, "HSE06": 417.8, "methods_agree_on_the_sign": "yes"}}, "lowest_of_these": {"r²SCAN+rVV10": "wurtzite", "r²SCAN": "wurtzite", "PBEsol": "wurtzite", "LDA": "wurtzite", "HSE06": "wurtzite"}, "changes": {"from": "GaN with B on 16.7% of the cation sites, as a (0001) film at 0% biaxial strain", "the layered hexagonal (held flat) phase's energy over the wurtzite phase's, in meV per formula unit": {"r²SCAN+rVV10": 22.7, "r²SCAN": 17.5, "PBEsol": 21.3, "LDA": 24.8, "HSE06": 17.1, "methods_agree_on_the_sign": "yes"}, "the wurtzite phase's gap, in eV": {"r²SCAN+rVV10": 0.09, "r²SCAN": 0.1, "PBEsol": 0.06, "LDA": 0.01, "HSE06": 0.1, "methods_agree_on_the_sign": "too close to tell"}, "the wurtzite phase's last filled and first empty levels, in eV": {"HSE06": [-0.03, 0.07]}}, "phases": {"wurtzite": {"search": "PET-MAD relaxed 17 starts, of which 17 kept this phase, and r²SCAN+rVV10 refined 1.", "r²SCAN+rVV10": {"a_A": 3.04, "c_A": 5.065, "c_over_a": 1.666, "mean_u": 0.3764, "least_and_most_buckling_of_a_column_A": [0.28, 0.86], "volume_per_cation_site_A3": 20.26, "by_element": {"Ga": {"coordination": 4.0, "bond_A": 1.924, "bader_charge_e": 1.66}, "B": {"coordination": 3.8, "bond_A": 1.615, "bader_charge_e": 2.23}, "N": {"coordination": 3.3, "bond_A": 1.818, "bader_charge_e": -1.76}}, "mean_stress_in_the_plane_GPa": -5.2}, "r²SCAN": {"a_A": 3.046, "c_A": 5.076}, "PBEsol": {"a_A": 3.043, "c_A": 5.071}, "LDA": {"a_A": 3.018, "c_A": 5.024}, "gap_eV": {"r²SCAN+rVV10": 2.77, "r²SCAN": 2.71, "PBEsol": 2.35, "LDA": 2.59, "HSE06": 3.66}}, "layered hexagonal (held flat)": {"r²SCAN+rVV10": {"a_A": 3.04, "c_A": 5.478, "c_over_a": 1.802, "mean_u": 0.5, "least_and_most_buckling_of_a_column_A": [0.0, 0.0], "volume_per_cation_site_A3": 21.91, "by_element": {"Ga": {"coordination": 3.2, "bond_A": 1.852, "bader_charge_e": 1.68}, "B": {"coordination": 3.0, "bond_A": 1.475, "bader_charge_e": 2.28}, "N": {"coordination": 2.4, "bond_A": 1.7, "bader_charge_e": -1.78}}, "mean_stress_in_the_plane_GPa": -13.0}, "r²SCAN": {"a_A": 3.046, "c_A": 5.605}, "PBEsol": {"a_A": 3.043, "c_A": 5.517}, "LDA": {"a_A": 3.018, "c_A": 5.421}, "gap_eV": {"r²SCAN+rVV10": 2.49, "r²SCAN": 2.47, "PBEsol": 2.02, "LDA": 2.25, "HSE06": 3.39}, "last_filled_and_first_empty_levels'_shifts_from_the_wurtzite_phase_eV": {"HSE06": [-0.12, -0.39]}}}, "r²SCAN+rVV10_structure_of_the_wurtzite_phase": {"cell_A": [[9.119, 0.0, 0.0], [0.0, 10.529, 0.0], [0.0, 0.0, 10.13]], "fractional_positions": {"Ga": "0.9976 0.9975 0.0024; 0.1688 0.2521 0.0012; 0.9960 0.1725 0.2514; 0.1683 0.4242 0.2473; 0.0065 0.9989 0.5028; 0.1746 0.2507 0.5013; 0.0003 0.1665 0.7521; 0.1805 0.4273 0.7477; 0.9937 0.4988 0.0073; 0.1779 0.7457 0.0010; 0.9967 0.6645 0.2521; 0.1753 0.9097 0.2596; 0.0034 0.5018 0.4957; 0.1837 0.7415 0.5025; 0.0052 0.6663 0.7531; 0.1780 0.9075 0.7446; 0.3404 0.9995 0.0007; 0.5003 0.2501 0.9943; 0.3362 0.1624 0.2577; 0.5023 0.4289 0.2479; 0.4903 0.2560 0.5077; 0.3349 0.1695 0.7442; 0.3411 0.5069 0.9876; 0.5022 0.7502 0.0068; 0.5010 0.9070 0.2513; 0.4899 0.7424 0.4942; 0.4962 0.9116 0.7509; 0.8288 0.2482 0.0081; 0.6631 0.1726 0.2450; 0.6550 0.0035 0.5014; 0.8303 0.2540 0.4956; 0.6593 0.1714 0.7573; 0.8259 0.4163 0.7495; 0.6669 0.4994 0.0079; 0.8235 0.7536 0.0087; 0.8232 0.9153 0.2479; 0.6563 0.5011 0.4949; 0.8282 0.7518 0.4979; 0.6558 0.6598 0.7511; 0.8256 0.9179 0.7582", "B": "0.3354 0.9970 0.5013; 0.4969 0.4281 0.7467; 0.3404 0.6568 0.2465; 0.3341 0.5009 0.4566; 0.3452 0.6584 0.7481; 0.6647 0.0005 0.0005; 0.8317 0.4244 0.2551; 0.6681 0.6590 0.2562", "N": "0.0016 0.9949 0.1930; 0.1704 0.2524 0.1914; 0.0026 0.1698 0.4390; 0.1925 0.4278 0.4412; 0.0019 0.9929 0.6923; 0.1658 0.2561 0.6879; 0.9986 0.1671 0.9419; 0.1659 0.4219 0.9406; 0.9772 0.4901 0.2002; 0.1941 0.7344 0.1961; 0.0041 0.6743 0.4397; 0.1926 0.9211 0.4515; 0.9978 0.4986 0.6843; 0.1961 0.7285 0.6936; 0.9972 0.6712 0.9458; 0.1696 0.9149 0.9354; 0.3363 0.9965 0.1868; 0.4941 0.2601 0.1845; 0.3353 0.1421 0.4487; 0.4717 0.4265 0.4376; 0.3371 0.0019 0.6639; 0.4964 0.2800 0.6973; 0.3323 0.1648 0.9322; 0.5061 0.4166 0.9164; 0.3352 0.5226 0.1830; 0.5011 0.7242 0.2030; 0.3345 0.6404 0.4126; 0.4763 0.9212 0.4446; 0.3594 0.5131 0.7065; 0.4793 0.7381 0.6888; 0.3419 0.6726 0.9115; 0.5229 0.9249 0.9459; 0.6621 0.0027 0.1654; 0.8288 0.2783 0.1985; 0.6576 0.1725 0.4347; 0.8313 0.4216 0.4158; 0.6601 0.0031 0.6878; 0.8301 0.2477 0.6851; 0.6661 0.1443 0.9491; 0.8297 0.4136 0.9368; 0.6862 0.5107 0.2052; 0.8059 0.7382 0.1999; 0.6634 0.6677 0.4155; 0.8288 0.9226 0.4368; 0.6448 0.4894 0.6876; 0.8282 0.7476 0.6886; 0.6656 0.6642 0.9378; 0.8093 0.9278 0.9507"}}, "run_times": ["one phase's search with PET-MAD, and its r²SCAN+rVV10 relaxations in our DFT code (96 atoms): 242 s on 4 vCPUs (AMD EPYC).", "one phase's search with PET-MAD, and its r²SCAN+rVV10 relaxations in our DFT code (96 atoms): 132 s on 8 vCPUs (AMD EPYC).", "one phase's r²SCAN+rVV10 relaxations in our DFT code as a clamped film, with starts and steps from PET-MAD (96 atoms): 142 s on 8 vCPUs (AMD EPYC).", "one route's r²SCAN+rVV10 relaxations and elastic bands in our DFT code, with starts and steps from PET-MAD (96 atoms): 3,032 s on 8 vCPUs (Intel Xeon).", "r²SCAN+rVV10 single points in our DFT code, with a search for lower electronic states and Bader charges (96 atoms): 307 s on 16 vCPUs (Intel Xeon).", "the phases, bands and saddle relaxed again in r²SCAN, in our DFT code, with steps from PET-MAD (96 atoms): 1,526 s on 8 vCPUs (Intel Xeon).", "r²SCAN single points in our DFT code, with a search for lower electronic states (96 atoms): 33 s on 16 vCPUs (AMD EPYC).", "the phases, bands and saddle relaxed again in PBEsol, in our DFT code, with steps from PET-MAD (96 atoms): 779 s on 8 vCPUs (Intel Xeon).", "PBEsol single points in our DFT code, with a search for lower electronic states (96 atoms): 59 s on 16 vCPUs (AMD EPYC).", "the phases, bands and saddle relaxed again in LDA, in our DFT code, with steps from PET-MAD (96 atoms): 1,516 s on 8 vCPUs (AMD EPYC).", "LDA single points in our DFT code, with a search for lower electronic states (96 atoms): 59 s on 16 vCPUs (AMD EPYC).", "HSE06 single points in our DFT code, with a search for lower electronic states (96 atoms): 1,311 s on 16 vCPUs (Intel Xeon)."]}